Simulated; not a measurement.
{"material": "amorphous SiO₂/largely crystalline HfO₂ with an oxide layer of 75% Ho and 25% Ba", "family": "dipole layers between amorphous silica and largely crystalline hafnia", "design": {"dopant": "Ba", "codopant": "Ho", "share": 75}, "added_cations_1e14_per_cm2": {"Ba": 1.81, "Ho": 5.44}, "method": "Learned potentials made this structure. NEP89 quenched the two films, and PET-MAD relaxed them, and then, with every mass set to 25 u, melted the middle of the stack at 5000 K, held it at 3200 K for 4.5 ps, cooled it to 1400 K in 9 ps and then to 100 K, and relaxed it. r²SCAN in our DFT code at 500 eV (PAW, Γ point, dipole correction) then relaxed it for up to 12 steps, towards 0.12 eV/Å. Atoms tagged 0 stayed where the potentials put them, and those tagged 2 moved as one body. The undoped stacks' and crystalline oxides' values were calculated beforehand in our DFT code, with the same PAW files. A threshold shift is the vacuum step of a blank, which is the same stack with a layer of HfO₂, less this stack's. The learned potential is poor for open 4f shells, so it melted Y in place of Ho, and only the DFT relaxation tells the two apart. There Ho is trivalent, with its 4f electrons held in the core, so their levels are left out of the gap.", "check_against_measurements": "This method missed its check: for six elements, differences between mean shifts were 0.32 V off, where 0.25 was allowed and predicting no change gives 0.44. That supports a large change's direction, and not its size. The other quantities are unchecked. No measured shift was compared for Ba. No measured shift was compared for Ho.", "limits": "There is no silicon channel, gate metal or fixed charge, and the layer was put at the interface by hand. The potentials have no explicit long-range electrostatics. PET-MAD's energies favour large dipoles more than r²SCAN's do, so it probably exaggerates differences between layers. The slab's free faces can set its gap. The melt's height is fixed by an assumed volume for each oxide, which the added thickness mostly repeats.", "note": "This is one small glass. Its step scatters from glass to glass by 0.6 to 1.2 V, depending on the layer, so only the mean of many is a prediction. A state's shares are as our DFT code divides it among the atoms, and another division would give other shares.", "caution": "Some of these results are doubtful; see the notes after them.", "zero_of_the_shifts": "The blank only adds HfO₂ to HfO₂, which should shift nothing, yet its vacuum step lies 0.26 ± 0.05 V from that of the stack with no layer, for an unknown cause. So the zero of these shifts is unsure by about that much, and those from the blank were mostly more negative than the measured ones.", "threshold_shift_of_all_cells_V": {"mean": -0.553, "standard_error": 0.078, "cells": 128, "mean_from_the_stack_with_no_layer": -0.289}, "r2SCAN": {"vacuum_step_hafnia_less_silica_eV": 0.915, "slab_gap_eV": 2.983, "highest_filled_state_shares": {"Si": 0.0, "O": 0.94, "Hf": 0.04, "Ho": 0.01, "Ba": 0.01}, "lowest_empty_state_shares": {"Si": 0.24, "O": 0.68, "Hf": 0.0, "Ho": 0.05, "Ba": 0.02}, "threshold_shift_V": -2.998, "largest_force_left_eV_per_angstrom": 0.115, "dopants": {"Ba": {"effective_coordination_number": 5.92, "oxygen_bond_angstrom": 2.78, "share_of_its_oxygens_on_Si": 0.8, "share_of_its_oxygens_on_Hf": 0.27}, "Ho": {"effective_coordination_number": 4.54, "oxygen_bond_angstrom": 2.21, "share_of_its_oxygens_on_Si": 0.52, "share_of_its_oxygens_on_Hf": 0.52}}, "Si_O_Si_bridges": 41, "oxygens_on_one_Si": 14, "O_O_bonds": 0}, "structure_from_the_learned_potentials": {"cell_angstrom": [10.5, 10.5, 29.0], "elements": "Si Si Si O O Si O Si O O O O O Si O Si O Si O O O Si O O Si O O O O O Si Si Si O Si Si O Si O O O O Si O Si O O O O O Si Si O O O Si Si O O O Si O O Si O O O O O O O O Hf O O O Hf O O O O O O O O O O O Hf Hf O O O O Hf O Hf Hf Hf Hf Hf O O O O Hf O Hf O Hf Hf O O O O Hf O O Hf O Hf Hf Hf O O Hf Hf O Hf Hf O O O O Hf O O O O O O O O O Ho O Ho Ho Ba O O Ba O Ho O O O O Ho Ho O O O", "tags": "1000001001111010101000100000111111001100000110100011111111101111011010001222122122122221111112211121212112121222112111222112211122122121112212211111111111111111111", "positions_angstrom": [[4.178, 6.904, 11.695], [4.351, 6.326, 8.692], [2.448, 8.462, 7.843], [2.838, 4.144, 6.003], [7.627, 9.33, 5.145], [5.653, 1.527, 7.593], [4.867, 1.075, 8.939], [7.677, 0.293, 5.84], [6.146, 0.677, 6.273], [10.289, 4.397, 12.402], [6.402, 9.558, 12.841], [3.89, 6.181, 10.241], [3.268, 8.225, 11.822], [7.079, 5.138, 5.946], [7.476, 9.696, 10.385], [1.261, 4.443, 6.253], [1.532, 3.83, 10.446], [0.442, 7.311, 6.194], [5.096, 9.591, 10.504], [1.574, 8.473, 6.46], [0.241, 3.421, 5.452], [9.214, 2.897, 5.768], [6.697, 4.489, 11.28], [8.537, 1.519, 5.109], [8.112, 7.9, 5.775], [5.745, 7.101, 8.534], [7.882, 7.853, 7.396], [10.353, 6.924, 7.645], [9.472, 3.79, 9.866], [9.368, 0.089, 11.871], [0.12, 7.513, 9.155], [9.014, 10.074, 10.362], [7.098, 6.055, 11.321], [0.269, 6.127, 10.022], [7.291, 6.694, 8.386], [4.309, 4.074, 6.682], [6.404, 1.398, 11.577], [6.338, 10.268, 11.414], [3.362, 9.729, 8.191], [4.557, 2.524, 6.994], [8.149, 4.062, 5.384], [8.451, 0.153, 7.258], [8.473, 1.536, 8.126], [9.721, 8.642, 9.928], [4.038, 10.333, 9.552], [7.405, 5.312, 7.537], [1.513, 8.324, 9.14], [3.285, 7.091, 7.758], [7.002, 2.208, 8.196], [9.685, 7.836, 5.341], [2.837, 9.801, 12.074], [8.089, 3.564, 15.718], [7.804, 6.533, 9.899], [3.776, 5.858, 12.846], [3.47, 10.456, 13.359], [0.236, 0.426, 12.708], [2.703, 5.115, 13.878], [9.179, 0.954, 9.487], [0.604, 1.924, 12.128], [4.376, 4.826, 8.116], [1.049, 3.484, 12.004], [5.808, 7.01, 11.746], [2.37, 3.764, 12.913], [0.342, 4.459, 9.436], [0.984, 4.418, 7.873], [2.951, 0.265, 10.681], [1.344, 5.998, 14.031], [9.368, 2.627, 7.366], [10.401, 8.4, 20.084], [7.318, 6.586, 5.211], [1.026, 5.926, 5.615], [5.529, 4.662, 5.756], [1.473, 10.011, 19.752], [3.826, 6.416, 22.068], [6.313, 1.17, 23.828], [3.826, 9.916, 22.07], [6.379, 3.029, 19.736], [6.355, 6.416, 21.871], [1.108, 6.412, 21.892], [5.178, 4.594, 20.283], [6.312, 4.668, 23.825], [3.513, 1.162, 23.888], [5.442, 1.154, 20.186], [8.753, 8.164, 23.891], [1.067, 4.663, 23.848], [6.313, 8.173, 23.821], [9.082, 2.909, 22.076], [6.529, 4.011, 15.92], [6.308, 9.752, 19.74], [9.751, 9.468, 15.486], [5.099, 8.132, 20.265], [10.103, 6.375, 18.434], [2.374, 4.868, 19.884], [6.355, 9.923, 21.867], [2.364, 6.413, 23.471], [8.212, 3.177, 14.092], [9.125, 8.444, 18.495], [9.246, 4.493, 18.555], [10.2, 1.161, 22.371], [9.323, 1.341, 18.278], [7.606, 9.914, 23.456], [8.156, 6.343, 12.49], [1.109, 9.914, 21.89], [2.955, 3.0, 18.124], [2.462, 8.194, 19.853], [2.364, 2.912, 23.471], [2.462, 10.006, 17.923], [10.197, 4.661, 22.374], [7.425, 7.863, 19.31], [7.605, 6.414, 23.458], [2.364, 9.913, 23.472], [9.082, 9.912, 22.074], [10.129, 10.096, 17.485], [10.482, 0.984, 20.045], [6.357, 2.912, 21.868], [1.604, 3.062, 19.661], [2.612, 1.189, 19.936], [8.044, 10.305, 18.917], [7.605, 2.91, 23.457], [3.513, 8.163, 23.887], [4.944, 4.666, 22.352], [1.31, 6.484, 19.686], [6.056, 6.364, 19.691], [1.11, 2.908, 21.889], [3.828, 2.915, 22.072], [3.693, 8.12, 17.996], [3.931, 1.194, 18.223], [0.143, 2.973, 18.204], [4.943, 8.167, 22.35], [4.945, 1.166, 22.351], [5.057, 9.829, 18.249], [1.069, 8.165, 23.848], [8.751, 4.66, 23.889], [10.35, 4.622, 20.265], [10.198, 8.164, 22.373], [7.345, 4.961, 18.991], [8.283, 2.676, 19.377], [9.147, 7.795, 16.592], [1.069, 1.165, 23.848], [8.755, 1.16, 23.89], [7.75, 9.692, 15.28], [9.083, 6.413, 22.079], [3.512, 4.665, 23.886], [3.968, 8.411, 16.09], [0.511, 6.557, 16.253], [1.207, 9.707, 12.203], [7.301, 8.057, 14.046], [4.55, 4.341, 17.021], [4.467, 3.127, 11.024], [2.087, 6.78, 17.738], [3.933, 1.129, 16.234], [6.156, 1.121, 14.977], [1.04, 8.525, 15.544], [10.33, 6.681, 12.56], [8.414, 2.155, 16.583], [9.157, 4.669, 16.384], [3.369, 4.706, 15.238], [5.521, 2.571, 18.034], [2.712, 9.976, 15.5], [8.392, 3.161, 11.933], [0.135, 0.438, 14.292], [9.444, 8.127, 13.846], [4.88, 6.387, 18.08]]}, "structure_after_r2SCAN": {"cell_angstrom": [10.5, 10.5, 29.0], "elements": "Si Si Si O O Si O Si O O O O O Si O Si O Si O O O Si O O Si O O O O O Si Si Si O Si Si O Si O O O O Si O Si O O O O O Si Si O O O Si Si O O O Si O O Si O O O O O O O O Hf O O O Hf O O O O O O O O O O O Hf Hf O O O O Hf O Hf Hf Hf Hf Hf O O O O Hf O Hf O Hf Hf O O O O Hf O O Hf O Hf Hf Hf O O Hf Hf O Hf Hf O O O O Hf O O O O O O O O O Ho O Ho Ho Ba O O Ba O Ho O O O O Ho Ho O O O", "tags": "1000001001111010101000100000111111001100000110100011111111101111011010001222122122122221111112211121212112121222112111222112211122122121112212211111111111111111111", "positions_angstrom": [[4.204, 6.813, 11.664], [4.351, 6.326, 8.692], [2.448, 8.462, 7.843], [2.838, 4.144, 6.003], [7.627, 9.33, 5.145], [5.653, 1.527, 7.593], [4.895, 1.049, 8.926], [7.677, 0.293, 5.84], [6.146, 0.677, 6.273], [10.269, 4.202, 12.28], [6.465, 9.418, 12.771], [3.853, 6.156, 10.203], [3.312, 8.137, 11.802], [7.079, 5.138, 5.946], [7.472, 9.644, 10.29], [1.261, 4.443, 6.253], [1.542, 3.796, 10.366], [0.442, 7.311, 6.194], [5.105, 9.519, 10.457], [1.574, 8.473, 6.46], [0.241, 3.421, 5.452], [9.214, 2.897, 5.768], [6.719, 4.37, 11.137], [8.537, 1.519, 5.109], [8.112, 7.9, 5.775], [5.745, 7.101, 8.534], [7.882, 7.853, 7.396], [10.353, 6.924, 7.645], [9.456, 3.77, 9.763], [9.368, 0.044, 11.815], [0.132, 7.497, 9.152], [9.001, 10.039, 10.319], [7.111, 5.93, 11.286], [0.266, 6.106, 10.014], [7.291, 6.694, 8.386], [4.309, 4.074, 6.682], [6.436, 1.295, 11.508], [6.358, 10.167, 11.376], [3.362, 9.729, 8.191], [4.557, 2.524, 6.994], [8.149, 4.062, 5.384], [8.451, 0.153, 7.258], [8.473, 1.536, 8.126], [9.711, 8.641, 9.835], [4.071, 10.305, 9.529], [7.405, 5.312, 7.537], [1.527, 8.295, 9.142], [3.285, 7.091, 7.758], [7.002, 2.208, 8.196], [9.685, 7.836, 5.341], [2.853, 9.717, 11.965], [8.229, 3.44, 15.381], [7.825, 6.496, 9.886], [3.814, 5.672, 12.721], [3.527, 10.433, 13.182], [0.299, 0.339, 12.559], [2.731, 4.94, 13.733], [9.153, 0.963, 9.492], [0.707, 1.768, 11.876], [4.376, 4.826, 8.116], [1.057, 3.343, 11.897], [5.828, 6.891, 11.68], [2.383, 3.578, 12.812], [0.34, 4.438, 9.411], [0.984, 4.418, 7.873], [2.956, 0.22, 10.604], [1.37, 5.817, 13.789], [9.368, 2.627, 7.366], [10.598, 8.154, 19.679], [7.318, 6.586, 5.211], [1.026, 5.926, 5.615], [5.529, 4.662, 5.756], [1.635, 9.78, 19.306], [4.031, 6.19, 21.616], [6.518, 0.944, 23.375], [4.031, 9.69, 21.617], [6.607, 2.805, 19.304], [6.561, 6.19, 21.418], [1.314, 6.186, 21.439], [5.387, 4.362, 19.803], [6.517, 4.442, 23.372], [3.719, 0.936, 23.435], [5.635, 0.932, 19.737], [8.958, 7.938, 23.438], [1.273, 4.437, 23.395], [6.518, 7.947, 23.368], [9.288, 2.683, 21.623], [6.676, 3.9, 15.594], [6.523, 9.534, 19.301], [9.971, 9.297, 15.19], [5.281, 7.908, 19.765], [10.311, 6.156, 18.028], [2.601, 4.667, 19.472], [6.56, 9.697, 21.414], [2.57, 6.187, 23.018], [8.282, 2.966, 13.788], [9.322, 8.205, 18.115], [9.464, 4.252, 18.114], [10.405, 0.935, 21.918], [9.54, 1.127, 17.905], [7.811, 9.688, 23.003], [8.146, 6.155, 12.479], [1.315, 9.688, 21.437], [3.207, 2.812, 17.788], [2.662, 7.995, 19.463], [2.57, 2.686, 23.018], [2.712, 9.762, 17.536], [10.402, 4.435, 21.921], [7.642, 7.646, 18.935], [7.811, 6.188, 23.005], [2.57, 9.687, 23.019], [9.287, 9.686, 21.621], [10.438, 9.854, 17.195], [10.652, 0.776, 19.647], [6.562, 2.686, 21.415], [1.804, 2.865, 19.268], [2.769, 0.958, 19.516], [8.251, 10.073, 18.46], [7.81, 2.684, 23.004], [3.718, 7.937, 23.434], [5.149, 4.44, 21.899], [1.525, 6.268, 19.282], [6.292, 6.13, 19.267], [1.315, 2.682, 21.436], [4.033, 2.689, 21.619], [3.951, 7.907, 17.659], [4.134, 0.988, 17.873], [0.376, 2.741, 17.772], [5.148, 7.941, 21.897], [5.15, 0.94, 21.898], [5.312, 9.643, 17.788], [1.274, 7.939, 23.395], [8.957, 4.434, 23.436], [10.583, 4.39, 19.807], [10.404, 7.938, 21.92], [7.57, 4.727, 18.558], [8.52, 2.459, 19.002], [9.33, 7.578, 16.198], [1.274, 0.939, 23.395], [8.96, 0.934, 23.437], [7.969, 9.59, 15.146], [9.288, 6.187, 21.626], [3.717, 4.439, 23.433], [4.211, 8.21, 15.726], [0.724, 6.371, 15.94], [1.227, 9.601, 12.041], [7.415, 7.963, 14.0], [4.718, 4.154, 16.756], [4.485, 3.038, 11.082], [2.319, 6.599, 17.355], [4.055, 0.963, 15.895], [6.342, 0.992, 14.89], [1.212, 8.318, 15.147], [10.297, 6.468, 12.421], [8.586, 2.063, 16.274], [9.342, 4.534, 15.962], [3.368, 4.571, 15.108], [5.757, 2.327, 17.593], [2.909, 9.759, 15.251], [8.377, 2.968, 11.698], [0.267, 0.396, 14.136], [9.499, 8.102, 13.498], [5.134, 6.181, 17.643]]}, "notes_on_the_results": {"known_limit": "Where our DFT code holds a lanthanide's 4f shell in the core, it uses pslibrary's PAW files with an added f projector. That projector was set by agreement with VASP, so a repeat in VASP isn't wholly independent. "}, "run_times": ["melt and quench of 2 cells with the learned potential PET-MAD, 64 runs (163 atoms): 2,783 to 5,676 s each on 4 vCPUs (AMD EPYC, Intel Xeon).", "r²SCAN relaxation in our DFT code, 128 runs (163 atoms): 131 to 1,271 s each on 16 vCPUs (AMD EPYC, Intel Xeon).", "HSE06 single point in our DFT code, 4 runs (163 atoms): 660 to 1,453 s each on 16 vCPUs (Intel Xeon)."]}